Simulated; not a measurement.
{"formula": "CsKCl2", "space_group": "R-3m", "property": "electric field gradients and quadrupole couplings", "method": {"name": "r²SCAN+rVV10", "program": "dft", "known_error": "In our tests on 74 crystals, 83 quadrupole couplings of various elements lay typically 10% from the measured ones, and within 25% four times in five, though small ones can be far off."}, "notes": ["The gradients are for atoms at rest. Vzz is the tensor's principal value of largest size. A coupling is the size of eQVzz/h, for the isotope's tabulated quadrupole moment Q (Stone, IAEA, INDC(NDS)-0833, 2021).", "The remaining notes are on the crystal's structure and ground state.", "The gap of a halide in r²SCAN+rVV10 is typically 25 to 35% too narrow, by our tests."], "values": {"sites": {"Cs": {"Vzz_1e21_V_per_m2": -6.0, "asymmetry": 0.0, "isotope": "133Cs", "quadrupole_coupling_size_MHz": 0.497, "highest_NQR_line_MHz": 0.107}, "K": {"Vzz_1e21_V_per_m2": 0.73, "asymmetry": 0.0, "isotope": "39K", "quadrupole_coupling_size_MHz": 1.06, "highest_NQR_line_MHz": 0.531}, "Cl": {"Vzz_1e21_V_per_m2": -0.067, "asymmetry": 0.0, "Vzz_axis": "along c", "isotope": "35Cl", "quadrupole_coupling_size_MHz": 0.133, "highest_NQR_line_MHz": 0.066}}}, "structure": {"cell": {"a": 4.603, "c": 23.19}, "sites": [["Cs", "3a", 0, 0, 0], ["K", "3b", 0, 0, 0.5], ["Cl", "6c", 0, 0, 0.2402]], "relaxed_in": "r²SCAN+rVV10", "starting_structure": "a calculated one from the Alexandria database"}, "ground_state": {"method": "r²SCAN+rVV10", "program": "dft", "energy_above_hull_meV_per_atom": 31, "magnetic_order": "none"}, "notes_on_the_results": {"notes": ["By Löwdin's projections, Cl's p orbital along the axis of Vzz holds 1.88 electrons, and the two across it 1.88 each on average. These counts move charge from anions to cations, so they compare only between sites with like neighbours, and to about 0.03 electron. In our tests an imbalance of under 0.2 electron followed the gradient poorly."]}, "run_times": {"this_property": ["r²SCAN+rVV10 single point with electric field gradients (4 atoms, 256 k-points): 10 s on 4 vCPUs (Intel Xeon).", "r²SCAN+rVV10 single point (4 atoms, 256 k-points): 8 s on 4 vCPUs (Intel Xeon).", "Together these used 72 vCPU-seconds."]}}